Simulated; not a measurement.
{"formula": "UNpMnFe", "space_group": "F-43m", "property": "magnetic ground state among collinear orders", "method": {"name": "r²SCAN", "program": "dft", "known_error": "On compounds of Ce, Yb and the actinides in our tests, it told rightly whether a magnet has a net moment or is an antiferromagnet in 29 of 41, and gave moments to 30 of 43 that have no magnetic order."}, "notes": ["The moments are spins alone, and a site's is that within a sphere whose radius is about 0.4 of its atom's shortest bond.", "The values with spin–orbit coupling rest on a further run, with no atom moved and the spins started along c. All the others leave it out. A small change in an actinide's spin doesn't show that the coupling matters little.", "The polarisation is averaged over about 0.1 eV.", "Moments that are too large can reverse the polarisation's sign, as they do in iron.", "A partly filled 5f shell has several states in r²SCAN, and a calculation can end in one that is up to 0.1 eV per atom above the lowest, with another gap and another ranking of the magnetic orders. In our tests, r²SCAN's volumes for metals with moments on uranium, plutonium or americium ran from 6% too small to 15% too large.", "The moments on uranium and neptunium are the spins alone, without the orbital moment, which opposes the spin and is usually as large or larger. The real moments on uranium and neptunium, and their order, may be quite different, and in many such metals they vanish.", "The fillings of the 5f orbitals in these states weren't compared, so some of the difference between them may not be a coupling of the spins.", "In our tests r²SCAN made most magnetic metals' net moments too large, a few by over half. A weak moment can be several times too large, and even a large one may not be real."], "caution": "Some of these results are doubtful; see the notes after them.", "values": {"magnetic_order": "ferrimagnetic", "kind_of_order_is_decided_in_this_method": true, "net_moment_μB_per_formula_unit": 0.01, "magnetisation_T": 0.003, "site_moments_μB": {"U": 1.57, "Np": 3.14, "Mn": -3.15, "Fe": -2.55}, "spin_polarisation_at_fermi_level_percent": 94, "with_spin_orbit": {"sizes_of_spin_moments_μB": {"U": 1.53, "Np": 2.99, "Mn": 3.09, "Fe": 2.49}}, "without_it_on_the_same_k_points": {"sizes_of_spin_moments_μB": {"U": 1.57, "Np": 3.14, "Mn": 3.15, "Fe": 2.55}}, "list_of_orders": [{"order": "the ground state's order (spins opposed in none of the Np–U pairs at 2.77 Å, all of the Mn–U pairs at 2.77 Å and all of the Fe–Np pairs at 2.77 Å)", "energy_meV_per_magnetic_atom": -168}, {"order": "parallel spins on Np, Mn and Fe with U opposed (0.6 μB on U and 1.5 μB on Np)", "energy_meV_per_magnetic_atom": 0}, {"order": "Fe opposed to Np and Mn (spins opposed in all of the Fe–Np pairs at 2.77 Å) (0.1 μB on U and 1.1 μB on Np)", "energy_meV_per_magnetic_atom": 125}]}, "structure": {"cell": {"a": 6.39}, "sites": [["U", "4a", 0, 0, 0], ["Np", "4c", 0.25, 0.25, 0.25], ["Mn", "4d", 0.75, 0.75, 0.75], ["Fe", "4b", 0.5, 0.5, 0.5]], "relaxed_in": "r²SCAN", "starting_structure": "a calculated one from the Alexandria database"}, "ground_state": {"method": "r²SCAN", "program": "dft", "energy_above_hull_meV_per_atom": 0}, "notes_on_the_results": {"notes": ["By their coarse meshes of k-points, the list's energies can be several meV off.", "Spins are opposed in all of the Fe–Np pairs at 2.77 Å and in all of the Mn–U pairs at 2.77 Å.", "This is the lowest state found from 23 collinear starts. The list's distances and energies, per U or Np or Mn or Fe atom, are from rougher runs with fewer k-points, on one structure close to the final one. With the two compared states relaxed and with the full k-points, this state lies 153 meV per U or Np or Mn or Fe atom below parallel spins.", "The spin of the negative moments has a gap of 0.48 eV, with the Fermi level within 0.05 eV of its lower edge. DFT can miss strong correlation in the 5f bands of uranium and neptunium, so the real states at the Fermi level may be quite different."]}}